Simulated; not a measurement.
{"formula": "KLiFe2P2", "space_group": "P4mm", "property": "magnetic ground state among collinear orders", "method": {"name": "r²SCAN", "program": "dft", "known_error": "On metals of V to Ni other than oxides and halides in our tests, it told rightly whether a magnet has a net moment or is an antiferromagnet in 82 of 96, made strong magnets' net moments 14% too large on average, and gave moments to 13 of 22 that have no magnetic order. Its competing phases and elements may have used any of our builds. Put on one zero, their energies agreed within 0.13 meV per atom in nine of ten, but about one magnetic run in fifty ended in another state."}, "notes": ["The moments are spins alone, and a site's is that within a sphere whose radius is about 0.4 of its atom's shortest bond.", "r²SCAN puts the magnetic metals Cr, Fe and Co too low in energy beside many of their compounds, so one that has been made can seem unstable, most of all where that element is among its competing phases.", "Plain r²SCAN's moments in the antiferromagnetic metals that we tested were about right where the measured ones are large, but 1 to 2 μB too high where those are about 2 μB or less. Plain r²SCAN also gives moments, small or large, to many metals that have no magnetic order.", "In square sheets of Fe in tetrahedra, r²SCAN gives moments that are too large, and often a gap. Real crystals with such sheets are mostly metals, with smaller moments or, as in FeSe and LiFeAs, no magnetic order."], "caution": "Some of these results are doubtful; see the notes after them.", "structure": {"cell": {"a": 3.849, "c": 7.702}, "sites": [["K", "1a", 0, 0, 0], ["Li", "1b", 0.5, 0.5, 0.3723], ["Fe", "2c", 0.5, 0, 0.6106], ["P", "1a", 0, 0, 0.4356], ["P", "1b", 0.5, 0.5, 0.7739]], "relaxed_in": "r²SCAN", "starting_structure": "a calculated one from the Open Quantum Materials Database"}, "values": {"magnetic_order": "antiferromagnetic", "kind_of_order_is_decided_in_this_method": true, "net_moment_μB_per_formula_unit": 0.0, "site_moments_μB": {"Fe": [2.57, -2.57]}, "list_of_orders": [{"order": "spins opposed in half of the Fe–Fe pairs at 2.72 Å, all at 3.85 Å and none at 7.70 Å", "energy_meV_per_magnetic_atom": -388}, {"order": "the ground state's order (spins opposed in half of the Fe–Fe pairs at 2.72 Å, all at 3.85 Å and all at 7.70 Å)", "energy_meV_per_magnetic_atom": -388}, {"order": "spins opposed in half of the Fe–Fe pairs at 2.72 Å, half at 3.85 Å and none at 7.70 Å", "energy_meV_per_magnetic_atom": -236}, {"order": "spins opposed in all of the Fe–Fe pairs at 2.72 Å, none at 3.85 Å and none at 7.70 Å", "energy_meV_per_magnetic_atom": -221}, {"order": "parallel spins", "energy_meV_per_magnetic_atom": 0}]}, "ground_state": {"method": "r²SCAN", "program": "dft", "energy_above_hull_meV_per_atom": 22}, "notes_on_the_results": {"notes": ["By their coarse meshes of k-points, the list's energies can be several meV off.", "Spins are opposed in half of the Fe–Fe pairs at 2.72 Å and in all at 3.85 Å. The spins form alternating (111) layers, 2.6 Å apart.", "This is the lowest state found from 23 collinear starts. The list's distances and energies, per Fe, are from rougher runs with fewer k-points, on one structure close to the final one. With the two compared states relaxed and with the full k-points, this state lies 224 meV per Fe below parallel spins. The order that is lowest in the list ends 0.4 meV per Fe above this one. The list leaves out further states, from −219 up.", "Parallel spins gain 10.4 meV per Fe when they are relaxed from the opposed order's symmetrised structure and larger moments. That shifts atoms by up to 0.22 Å, and the gain includes any tilts or other moves that come with it. The comparison of the orders is with that state.", "In its magnetic order, a distortion strains the crystal by up to 1.6%, which is averaged out in the structure that is given."]}}